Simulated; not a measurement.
{"material": "amorphous Ga₂O₃", "defect": "Ge in place of Ga", "method": "These results are calculated by density functional theory, in the hybrid HSE06 unless a key names another functional. The film is modelled by 6 periodic cells, with no surface, which were chosen from 8 for a low energy and a wide gap. First the learned potential PET-MAD-S 1.6 quenched them from the melt at about 50 K/ps, with springs to keep hot anions from pairing. r²SCAN then aged each by keeping whichever of over 100 local disturbances lowered it, and r²SCAN+rVV10 relaxed it to zero stress. Plain r²SCAN then relaxed its atoms once more. Each site is a random Ga atom of a cell. The film only relaxes about the defect, and isn't melted or annealed with it, so an impurity that was there during growth may be bonded otherwise. Our plane-wave PAW DFT code relaxed each charge at fixed volume and spin, first in r²SCAN (500 eV) from distorted starts and from the neighbouring charges' structures, and then in HSE06 (450 eV) from the best of those, at the k-point (¼, ¼, ¼), with Γ too for the band edges. Spin–orbit coupling and zero-point motion are left out. Charged cells have Kumagai and Oba's correction, and vertical levels that of Gake et al., both in our own code, with the film's dielectric constants from perturbation theory in r²SCAN, at Γ in one to three of its cells.", "known_error": "In our tests, mostly on vacancies, H and main-group guests in oxides and nitrides, a site's thermodynamic level in HSE06 moved by 0.05 eV in VASP at the same structures (root mean square), by 0.2 in a cell four times as large, and by 0.2 with 60% more starts, which moved a mean of six sites by 0.1. Most hardly moved, and a few by 1 eV or more. Those starts moved HSE06's vertical levels by 0.4 eV, and formation energies in both HSE06 and r²SCAN by 0.2, apart from two sites in Si₃N₄. Where we compared them, HSE06's gaps of such cells lay from about 1.5 eV under measured ones (SiO₂ and AlN) to about 1 over (Nb₂O₅), so whether a level near an edge is in a real film's gap isn't settled.", "check_against_measurements": "In HSE06, eleven vertical levels in amorphous oxides were 0.9 eV from measured absorption, photoemission and detrapping energies (root mean square), which misses our bar of 0.6, though an absorption also has the attraction that these leave out. The error in a change was 1.2 eV, against 2.1 for predicting none. HSE06's thermodynamic levels in two silicate glasses failed against redox potentials in melts: under 80% of pairs were in order, and changes were worse than predicting none. A melt compensates each charge and these cells don't, and the errors follow the defect's charge, by about 1 eV for each unit.", "definitions": "A level is the Fermi level at which two relaxed charges are equal in energy, whatever barrier lies between them. A vertical level keeps the atoms of its first charge, and has no attraction between electron and hole. Each method's edges are its own highest filled and lowest empty levels of the same cell with nothing added. They can be tail states, and they and the film's own traps can lie on the miscoordinated atoms that a fast quench leaves. U is the level at which a charge gains an electron less that at which it loses one. It is given only at sites where every carrier is on or beside the defect, and the spin on the Ge changes in both steps with no bond between anions made or broken, so its mean needn't be the difference of the mean levels. A carrier counts as spread if under about half of it lies in a sphere of 15 atoms' volume. So small a cell can't hold a shallow, hydrogen-like state. A state with no unpaired electron is spin-restricted. Each method has its own state of each charge, which is the lowest that it found, except that one with a spread carrier has to be 0.7 eV lower to count, and one with a carrier trapped elsewhere 0.5 eV. Charges that weren't tried can be lower, as the film itself can trap further carriers. A bond is any contact within 0.45 Å of the covalent radii's sum that no third atom bridges at over 80°. Formation energies have the Fermi level at the method's own valence edge, and exchange atoms with Ge and α-Ga. They leave out what the glass itself gained, where undoing the defect shows a gain. If the Ge held all the change, its formal valence would be the charge plus 3. An atom's spin or share is that in its Voronoi cell.", "charges_tried": ["+1", "0", "−1"], "site": "4 of 6", "place_angstrom": [8.95, 3.47, 7.28], "bonds_of_the_Ga_that_was_there_in_r2scan": "O at 1.89, O at 1.90, O at 2.00, O at 2.02, O at 2.05 Å", "the_host_cells_atoms_by_number_of_bonds_in_r2scan": {"Ga": {"4": 15, "5": 23, "6": 4}, "O": {"3": 53, "4": 10}}, "structure_before_relaxing_made_from_the_r2scan_host": {"lattice_angstrom": [[10.569, -0.073, -0.268], [-0.071, 10.594, 0.08], [-0.266, 0.076, 10.57]], "positions_angstrom": {"Ga1": [5.75, 8.42, 4.75], "Ga2": [0.6, 3.63, 4.98], "Ga3": [1.84, 9.27, 3.07], "Ga4": [3.6, 7.51, 6.93], "Ga5": [6.19, 9.57, 7.2], "Ga6": [1.08, 9.78, 0.24], "Ga7": [9.38, 9.26, 2.07], "Ga8": [5.06, 2.81, 3.34], "Ga9": [3.12, 1.49, 0.92], "Ga10": [7.86, 6.61, 6.37], "Ga11": [5.91, 2.19, 6.37], "Ga12": [7.28, 0.48, 4.23], "Ga13": [10.01, 6.97, 4.43], "Ga14": [1.47, 3.83, 9.96], "Ga15": [7.93, 7.07, 0.19], "Ga16": [7.8, 3.69, 4.24], "Ga17": [5.35, 0.47, 9.79], "Ga18": [3.54, 5.74, 9.87], "Ga19": [9.54, 4.31, 1.7], "Ga20": [6.12, 4.52, 1.06], "Ga21": [9.98, 2.07, 9.99], "Ga22": [9.15, 9.82, 6.56], "Ga23": [0.94, 1.61, 7.55], "Ga24": [0.95, 8.21, 8.66], "Ga25": [3.84, 2.69, 8.31], "Ga26": [8.58, 10.05, 9.67], "Ga27": [7.16, 2.46, 9.34], "Ga28": [0.76, 6.53, 0.89], "Ga29": [4.34, 7.13, 2.34], "Ga30": [9.33, 5.62, 9.03], "Ga31": [4.71, 10.16, 2.38], "Ga32": [2.49, 4.43, 2.23], "Ga33": [7.83, 1.65, 1.48], "Ga34": [2.11, 6.01, 4.49], "Ga35": [7.45, 6.41, 3.06], "Ga36": [10.12, 1.03, 3.78], "Ga37": [4.97, 4.96, 5.73], "Ga38": [6.31, 5.44, 8.51], "Ga39": [2.84, 1.27, 5.24], "Ga40": [1.12, 9.18, 5.79], "Ga41": [4.0, 8.6, 9.93], "O42": [0.43, -0.04, 6.88], "O43": [8.92, 7.64, 2.99], "O44": [-0.41, 0.32, 0.46], "O45": [7.54, 6.81, 8.97], "O46": [5.89, 4.25, 4.35], "O47": [6.12, 6.02, 6.78], "O48": [4.56, 4.07, 2.01], "O49": [2.29, 5.37, 0.38], "O50": [9.59, 3.0, 3.75], "O51": [5.73, 6.98, 3.63], "O52": [3.86, 1.63, 9.93], "O53": [7.19, 0.71, 10.33], "O54": [4.38, 1.34, 2.3], "O55": [2.17, 10.56, 1.52], "O56": [2.04, 2.95, 1.13], "O57": [0.43, 5.53, 5.16], "O58": [4.7, 8.76, 6.19], "O59": [2.31, 4.08, 4.12], "O60": [7.86, 4.58, 2.51], "O61": [4.3, 7.1, 0.54], "O62": [6.68, 6.37, 1.3], "O63": [6.91, 2.1, 3.29], "O64": [10.26, 9.3, 9.02], "O65": [3.53, 6.12, 5.72], "O66": [3.68, 8.76, 2.95], "O67": [2.22, 9.07, 9.74], "O68": [0.75, 8.31, 1.51], "O69": [6.37, 0.44, 5.93], "O70": [5.17, 9.58, 8.74], "O71": [8.52, 0.3, 2.54], "O72": [7.92, 9.82, 7.95], "O73": [8.43, 8.77, 0.51], "O74": [5.74, 1.76, 8.3], "O75": [0.14, 10.06, 3.44], "O76": [9.33, 5.82, 0.39], "O77": [2.75, 1.69, 7.1], "O78": [1.07, 1.89, 9.39], "O79": [8.8, 1.91, 8.52], "O80": [5.22, 4.94, 9.88], "O81": [4.89, 3.67, 7.04], "O82": [0.3, 6.75, 9.53], "O83": [6.77, 2.88, 0.52], "O84": [4.49, 2.01, 4.93], "O85": [3.97, 7.07, 8.64], "O86": [7.25, 8.35, 5.93], "O87": [0.05, 3.09, 6.8], "O88": [1.87, 8.08, 7.09], "O89": [2.86, 4.19, 8.85], "O90": [5.04, 9.78, 0.63], "O91": [2.44, 10.11, 4.85], "O92": [8.91, 0.4, 5.08], "O93": [0.57, 5.19, 2.26], "O94": [6.11, 9.78, 3.55], "O95": [9.38, 2.64, 0.97], "O96": [9.92, 8.24, 5.85], "O97": [7.6, 4.12, 8.68], "O98": [9.11, 5.48, 7.18], "O99": [8.26, 5.86, 4.7], "O100": [1.15, 1.82, 4.69], "O101": [10.25, 3.99, 9.39], "O102": [7.62, 3.04, 6.01], "O103": [1.25, 7.81, 4.33], "O104": [2.91, 6.18, 2.83], "Ge105": [8.95, 3.47, 7.28]}}, "gap_in_hse06_ev": 3.67, "gap_in_r2scan_ev": 2.52, "levels": [{"charges": "+1/0", "above_valence_edge_in_hse06_ev": 3.94, "below_conduction_edge_in_hse06_ev": -0.26, "above_valence_edge_in_r2scan_ev": 3.0, "notes_on_hse06": ["Here it lies above the conduction edge, so charge 0 is at best metastable."]}, {"charges": "0/−1", "above_valence_edge_in_hse06_ev": 2.76, "below_conduction_edge_in_hse06_ev": 0.91, "above_valence_edge_in_r2scan_ev": 1.93}, {"charges": "+1/−1", "above_valence_edge_in_hse06_ev": 3.35, "below_conduction_edge_in_hse06_ev": 0.32, "above_valence_edge_in_r2scan_ev": 2.47}], "vertical_levels": [{"from_charge": "0", "to_charge": "+1", "above_valence_edge_in_hse06_ev": 1.5, "below_conduction_edge_in_hse06_ev": 2.17}, {"from_charge": "0", "to_charge": "−1", "above_valence_edge_in_hse06_ev": 4.25, "below_conduction_edge_in_hse06_ev": -0.58, "notes_on_hse06": ["Here it lies within the conduction band."]}, {"from_charge": "−1", "to_charge": "0", "above_valence_edge_in_hse06_ev": 1.16, "below_conduction_edge_in_hse06_ev": 2.52}], "u_by_charge_in_hse06_ev": {"0": -1.17}, "states_in_hse06": [{"charge": "+1", "unpaired_electrons": 0, "lowest_of_the_charges_tried_at_fermi_levels": "below 3.35 eV", "formation_energy_in_r2scan_ev": -0.73, "correction_included_in_hse06_ev": 0.18, "bonds_of_the_added_Ge": "O at 1.82, O at 1.82, O at 1.88, O at 1.91, O at 1.94 Å", "unpaired_electrons_tried_in_either_method": [0], "starts": {"HSE06": 1, "r²SCAN": 7}, "largest_force_ev_per_angstrom": 0.024}, {"charge": "0", "unpaired_electrons": 1, "carriers": "on or beside the defect", "formation_energy_in_r2scan_ev": 2.27, "bonds_of_the_added_Ge": "O at 1.85, O at 1.85, O at 1.88, O at 2.11 Å", "atoms_with_most_spin": [{"atom": "Ge105", "spin": 0.45}, {"atom": "O87", "spin": 0.14, "from_the_added_atom_angstrom": 1.9, "bonds": "Ge at 1.88, Ga at 1.89, Ga at 2.03 Å"}, {"atom": "O97", "spin": 0.11, "from_the_added_atom_angstrom": 2.1, "bonds": "Ga at 1.86, Ga at 1.87, Ge at 2.11 Å"}], "unpaired_electrons_tried_in_either_method": [1], "starts": {"HSE06": 1, "r²SCAN": 11}, "largest_force_ev_per_angstrom": 0.018, "relaxed_positions_of_atoms_that_moved_over_0.15_angstrom": {"Ga7": [9.26, 9.24, 2.18], "Ga10": [7.8, 6.82, 6.45], "Ga15": [7.7, 7.12, 0.21], "Ga19": [9.48, 4.46, 1.44], "Ga20": [5.98, 4.55, 1.01], "Ga27": [7.12, 2.63, 9.36], "Ga28": [1.27, 6.57, 1.04], "Ga30": [9.6, 5.68, 9.1], "Ga38": [6.3, 5.62, 8.56], "O45": [6.73, 7.28, 9.15], "O49": [2.5, 5.2, 0.42], "O50": [9.61, 2.87, 3.82], "O60": [8.06, 4.65, 2.64], "O62": [6.56, 6.3, 1.44], "O64": [10.23, 9.16, 9.11], "O68": [0.95, 8.31, 1.53], "O70": [5.07, 9.72, 8.68], "O76": [8.99, 5.78, 0.17], "O82": [0.62, 6.7, 9.73], "O86": [7.17, 8.5, 5.92], "O93": [0.54, 5.22, 2.09], "O96": [9.89, 8.38, 5.68], "O97": [7.57, 4.27, 8.59], "O98": [9.11, 6.49, 7.6], "O99": [8.27, 5.97, 4.87]}}, {"charge": "−1", "unpaired_electrons": 0, "carriers": "on or beside the defect", "lowest_of_the_charges_tried_at_fermi_levels": "above 3.35 eV", "formation_energy_in_r2scan_ev": 4.21, "correction_included_in_hse06_ev": 0.11, "bonds_of_the_added_Ge": "O at 1.85, O at 1.92, O at 1.92, Ga at 2.62 Å", "unpaired_electrons_tried_in_either_method": [0, 2], "starts": {"HSE06": 1, "r²SCAN": 30}, "largest_force_ev_per_angstrom": 0.025, "relaxed_positions_of_atoms_that_moved_over_0.15_angstrom": {"Ga7": [9.27, 9.23, 2.18], "Ga10": [7.76, 6.86, 6.46], "Ga15": [7.78, 7.11, 0.23], "Ga16": [7.89, 3.57, 4.21], "Ga19": [9.51, 4.43, 1.44], "Ga20": [5.91, 4.54, 0.97], "Ga27": [7.14, 2.79, 9.37], "Ga30": [9.39, 5.5, 8.92], "Ga38": [6.16, 5.81, 8.66], "O45": [6.5, 7.44, 9.35], "O50": [9.63, 2.82, 3.85], "O60": [8.16, 4.65, 2.71], "O62": [6.65, 6.21, 1.43], "O70": [5.04, 9.8, 8.65], "O74": [5.79, 1.97, 8.35], "O76": [9.26, 5.97, 0.25], "O79": [8.75, 2.21, 8.51], "O80": [5.02, 4.87, 9.82], "O82": [0.53, 6.57, 9.5], "O86": [7.16, 8.55, 5.91], "O87": [0.12, 2.91, 6.74], "O89": [2.74, 4.21, 8.75], "O96": [9.91, 8.36, 5.7], "O97": [7.51, 4.59, 9.0], "O98": [8.83, 6.85, 7.86], "O99": [8.27, 6.01, 4.91], "O101": [10.29, 4.03, 9.77], "Ge105": [9.14, 3.55, 7.18]}}]}